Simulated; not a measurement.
{"formula": "CsTmZnS3", "space_group": "Cmcm", "property": "orbital make-up of the electronic states", "method": {"name": "r²SCAN+rVV10, with Löwdin's projections of the states", "program": "our DFT code", "known_error": "In our tests on 61 crystals, our DFT code and VASP agreed within 0.05 eV on a centre and 1 point on a share nine times in ten, but another choice of orbitals often changes a share by 10 to 60% of itself, and typically moves a centre by 0.1 eV, or by 0.3 for an early metal's d and 0.7 for a metal's p."}, "notes": ["Our DFT code projects the states on free atoms' orbitals, made orthogonal by Löwdin's method, and our own script averages over energy, so counts and shares are approximate.", "A shell's centre is the mean energy of the middle 80% of its filled states, over all its element's atoms, and its marks are the means around their 10% and 90% points. Its count includes its share of the bonds, so a formally empty shell has one too.", "In our tests against measurement (in arXiv:1505.05245 and arXiv:2007.11150), r²SCAN put the d states of Zn and Cd 1.6 to 3.2 eV too high.", "Energies are from the valence-band top, and states are counted down to −17 eV. A shell may have gaps between its marks, so its centre is a mean and needn't be a level. Weight in a distant band can pull a mark far out, and the centre too.", "The shares of the highest filled and the lowest empty state are means over any states that are degenerate with them. Those within 0.3 eV can differ, since a flatter band nearby can outweigh that state.", "The rest of the states lies in shells that aren't named, such as most elements' outer s, or in no orbital, as between the atoms. Most metals' empty p shells aren't projected on, so their neighbours' counts and shares take in part of that weight.", "The empty d shell of Cs isn't projected on, so the other atoms' shares take in part of that weight.", "The d shell of Tm is wide enough to take in part of the neighbours' states, so its weight in the filled states can be too high.", "These states are calculated without spin–orbit coupling, which would split Cs 5p.", "The remaining notes are on the crystal's structure and ground state.", "Tm is calculated as trivalent, with its 4f electrons held in the core, so their moment and levels are left out. Its PAW file is pslibrary's, regenerated with an added f projector that was set by agreement with VASP.", "Tm's empty 4f level may really lie below the conduction band, and narrow the gap.", "The gap in r²SCAN+rVV10 is usually too narrow, unless a real 4f level lies inside it."], "structure": {"cell": {"a": 3.938, "b": 15.282, "c": 10.377}, "sites": [["Cs", "4c", 0, 0.2609, 0.25], ["Tm", "4a", 0, 0, 0], ["Zn", "4c", 0, 0.5413, 0.25], ["S", "4c", 0, 0.95, 0.25], ["S", "8f", 0, 0.3852, 0.5571]], "relaxed_in": "r²SCAN+rVV10", "starting_structure": "a calculated one from the Alexandria database"}, "values": {"filled_shells": {"Cs 5p": {"electrons_per_atom": 6.0, "centre_eV": -7.56, "lower_mark_eV": -8.0, "upper_mark_eV": -7.1}, "Tm 5d": {"electrons_per_atom": 1.9, "centre_eV": null, "lower_mark_eV": null, "upper_mark_eV": -1.2}, "Zn 3d": {"electrons_per_atom": 10.0, "centre_eV": -6.12, "lower_mark_eV": -6.3, "upper_mark_eV": -5.6}, "S 3p": {"electrons_per_atom": 5.0, "centre_eV": -1.77, "lower_mark_eV": -4.0, "upper_mark_eV": -0.5}}, "shares_within_0.3_eV_of_the_valence_band_top_percent": {"S 3p": 94, "Zn 3d": 2, "Tm 5d": 1, "the rest": 3}, "shares_within_0.3_eV_of_the_conduction_band_bottom_percent": {"Tm 5d": 62, "S 3p": 9, "the rest": 29}, "shares_of_the_highest_filled_state_percent": {"S 3p": 96, "Zn 3d": 3, "the rest": 1}, "shares_of_the_lowest_empty_state_percent": {"Tm 5d": 62, "S 3p": 7, "the rest": 30}}, "ground_state": {"method": "r²SCAN+rVV10", "program": "our DFT code", "energy_above_hull_meV_per_atom": 0, "magnetic_order_without_4f_moments": "none"}, "notes_on_the_results": {"notes": ["Part of Tm 5d lies far down, among the s bands, which pull its lower mark down to −11.7 eV, and can pull its centre too, which comes out at −3.60 eV, so neither is given as a value.", "The highest energy at which Cs 5p holds most of the states is −7.04 eV, and the next band begins 0.70 eV above that."]}, "run_times": {"this_property": ["Our DFT code, r²SCAN+rVV10 single point with density of states (12 atoms, 147 k-points, 1,350-point k-mesh for the density of states): 21 s on 16 vCPUs (AMD EPYC)."]}}